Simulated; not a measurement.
{"formula": "Ho4Sb3", "space_group": "I-43d", "property": "orbital make-up of the electronic states", "method": {"name": "r²SCAN+rVV10, with Löwdin's projections of the states", "program": "our DFT code", "known_error": "In our tests on 61 crystals, our DFT code and VASP agreed within 0.05 eV on a centre and 1 point on a share nine times in ten, but another choice of orbitals often changes a share by 10 to 60% of itself, and typically moves a centre by 0.1 eV, or by 0.3 for an early metal's d and 0.7 for a metal's p."}, "notes": ["Our DFT code projects the states on free atoms' orbitals, made orthogonal by Löwdin's method, and our own script averages over energy, so counts and shares are approximate.", "A shell's centre is the mean energy of the middle 80% of its filled states, over all its element's atoms, and its marks are the means around their 10% and 90% points. Its count includes its share of the bonds, so a formally empty shell has one too.", "Energies are from the Fermi level, and states are counted down to −17 eV. A shell may have gaps between its marks, so its centre is a mean and needn't be a level. Weight in a distant band can pull a mark far out, and the centre too.", "Densities of states are of both spins, and are converged to about 5%, except beside narrow peaks and in dips. Those at the Fermi level are averaged over about 0.1 eV, so beside a steep edge they take in its tail.", "The rest of the states lies in shells that aren't named, such as most elements' outer s, or in no orbital, as between the atoms. Most metals' empty p shells aren't projected on, so their neighbours' counts and shares take in part of that weight.", "The d shell of Ho is wide enough to take in part of the neighbours' states, so its weight in the filled states and at the Fermi level can be too high.", "These states are calculated without spin–orbit coupling, which would split Sb 5p.", "The remaining notes are on the crystal's structure and ground state.", "Ho is calculated as trivalent, with its 4f electrons held in the core, so their moment and levels are left out. Its PAW file is pslibrary's, regenerated with an added f projector that was set by agreement with VASP.", "The ground state's values with spin–orbit coupling are our DFT code's without it, plus the changes that VASP finds in r²SCAN, since our DFT code can't add it with our PAW files that hold 4f electrons in the core."], "values": {"filled_shells": {"Ho 5d": {"electrons_per_atom": 2.2, "centre_eV": -2.47, "lower_mark_eV": null, "upper_mark_eV": -0.2}, "Sb 5s": {"electrons_per_atom": 1.5, "centre_eV": -9.96, "lower_mark_eV": -10.6, "upper_mark_eV": -8.8}, "Sb 5p": {"electrons_per_atom": 3.7, "centre_eV": -3.19, "lower_mark_eV": -4.8, "upper_mark_eV": -2.0}}, "states_at_the_fermi_level_per_eV_per_atom": 0.9, "mean_states_per_eV_per_atom_in_ranges_from_the_fermi_level": {"−1.5 to 0 eV": 0.3, "−0.3 to 0 eV": 1.0, "0 to 0.3 eV": 0.89, "0 to 1.5 eV": 0.69}, "shares_at_the_fermi_level_percent": {"Ho 5d": 84, "Sb 5p": 7, "the rest": 9}, "states_at_the_fermi_level_per_eV_per_atom_of_its_element": {"Ho 5d": 1.32, "Sb 5s": 0.009, "Sb 5p": 0.14}}, "structure": {"cell": {"a": 9.072}, "sites": [["Ho", "16c", 0.0723, 0.0723, 0.0723], ["Sb", "12a", 0.375, 0, 0.25]], "relaxed_in": "r²SCAN+rVV10", "starting_structure": "a measured one from the Crystallography Open Database"}, "ground_state": {"method": "r²SCAN+rVV10", "program": "our DFT code", "energy_above_hull_meV_per_atom": 40, "magnetic_order_without_4f_moments": "none"}, "notes_on_the_results": {"notes": ["Part of Ho 5d lies far down, among the s bands, which pull its lower mark down to −7.5 eV, so that isn't given as a value.", "Within 1.5 eV of the Fermi level the density of states, per eV and atom and averaged over about 0.1 eV, is highest (1.16) at −0.25 eV. It stays above half of that from −0.42 to +0.38 eV. Unaveraged, it is under 0.002, as in a gap or a very light band, from about −0.88 to −0.48 eV."]}, "run_times": {"this_property": ["Our DFT code, r²SCAN+rVV10 single point with density of states (14 atoms, 6×6×6 k-mesh, 10×10×10 k-mesh for the density of states): 38 s on 16 vCPUs (AMD EPYC)."]}}